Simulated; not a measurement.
{"material": "amorphous Al₉₅Sr₅ oxide", "nominal_atomic_percent": {"Al": 38.38, "O": 59.6, "Sr": 2.02}, "how_its_cells_were_made": "The learned potential PET-MAD-S 1.6 cooled 6 melts of about 99 atoms (starting temperature 3000 to 3600 K) at 67 to 79 K/ps, with its pressure corrected to DFT's, to 45% of their starting temperature, and then to 300 K in a few ps. VASP, in r²SCAN+rVV10 without spin, then relaxed each glass's atoms and volume at 0 K. Springs kept the hot anions from pairing. So fast a quench leaves more disorder than a real glass has, and the composition may really crystallise or unmix.", "cell": "Number 3 of 6. One cell's values scatter about the glass's.", "atoms_in_the_cell": {"Al": 38, "O": 59, "Sr": 2}, "structure": {"method": "A learned potential's quench, last relaxed in r²SCAN+rVV10 by our DFT code.", "cubic_cell_side_angstrom": 10.294, "positions_angstrom": {"Al": [[6.97, 1.08, 5.17], [6.22, 3.26, 6.75], [4.36, 8.4, 9.06], [3.76, 6.81, 2.6], [3.85, 2.91, 2.78], [9.26, 0.74, 3.54], [2.05, 4.68, 3.49], [0.33, 6.55, 1.66], [6.13, 5.39, 0.85], [4.6, 1.02, 7.37], [6.38, 1.42, 1.99], [5.29, 2.68, 9.98], [0.52, 1.34, 0.5], [1.71, 1.15, 3.09], [6.42, 6.33, 3.28], [0.09, 3.39, 2.2], [5.23, 8.77, 5.98], [10.2, 0.11, 5.95], [4.51, 10.01, 3.31], [2.43, 9.09, 6.9], [9.37, 5.27, 4.3], [2.72, 6.25, 8.04], [7.53, 6.35, 6.12], [0.45, 4.55, 9.66], [9.51, 9.21, 1.04], [8.55, 6.8, 9.68], [7.22, 3.49, 3.52], [3.3, 5.3, 0.45], [1.53, 1.72, 7.71], [10.03, 7.32, 6.73], [3.22, 0.95, 0.02], [8.69, 8.06, 3.72], [0.44, 4.61, 6.65], [5.81, 5.26, 8.55], [3.27, 3.74, 6.06], [6.42, 8.45, 1.28], [2.44, 8.77, 1.2], [3.51, 6.57, 5.16]], "O": [[5.92, 8.6, 9.88], [4.47, 6.48, 8.76], [7.64, 1.46, 3.27], [7.5, 5.64, 4.47], [3.46, 1.1, 3.47], [0.94, 4.99, 2.06], [3.52, 8.67, 2.69], [2.7, 8.03, 8.26], [9.01, 3.81, 3.28], [6.78, 2.06, 0.44], [5.44, 6.85, 1.59], [6.44, 5.11, 6.89], [5.62, 2.69, 2.99], [0.69, 8.24, 1.19], [2.41, 6.43, 3.81], [3.46, 5.46, 6.53], [0.64, 0.62, 4.42], [5.77, 10.06, 2.01], [7.1, 7.94, 3.0], [9.62, 6.68, 3.12], [6.5, 1.22, 6.97], [4.89, 6.59, 4.08], [9.98, 4.05, 8.19], [1.11, 6.23, 7.18], [3.42, 3.84, 4.37], [4.03, 2.2, 1.03], [0.72, 4.61, 4.8], [1.82, 2.9, 2.76], [1.86, 0.36, 1.42], [8.21, 8.12, 0.55], [7.11, 5.78, 9.73], [10.15, 1.57, 2.24], [9.22, 5.56, 6.16], [8.58, 0.3, 5.24], [2.75, 0.56, 7.02], [6.23, 3.42, 8.55], [3.53, 8.27, 5.69], [9.21, 9.46, 2.77], [4.87, 9.5, 7.57], [4.89, 4.51, 10.23], [4.42, 1.46, 9.05], [3.58, 4.78, 2.12], [9.53, 0.26, 10.24], [3.43, 9.47, 10.21], [8.88, 7.85, 5.43], [2.17, 5.04, 9.41], [6.81, 4.84, 2.3], [1.79, 3.28, 6.89], [5.57, 10.1, 4.81], [0.71, 8.9, 6.5], [7.06, 2.93, 5.24], [10.21, 1.17, 7.32], [6.48, 7.73, 6.45], [8.89, 7.45, 8.11], [0.01, 3.14, 0.39], [1.73, 1.56, 9.46], [9.91, 5.95, 0.1], [2.84, 6.94, 1.01], [4.52, 2.69, 6.6]], "Sr": [[8.49, 2.32, 8.92], [7.4, 9.38, 8.19]]}}, "density": {"method": "The volume that VASP's r²SCAN+rVV10 gave after the learned potential's quench.", "known_error": "It was 4% from the measured density (root mean square) in 45 oxide glasses and dense films.", "g_per_cm3": 3.26}, "thermal_conductivity": {"method": "Calculated by the harmonic theory of Allen and Feldman, in r²SCAN+rVV10 without spin, by our plane-wave PAW DFT code. That relaxed the cell's atoms again at its volume, to 0.003 eV/Å, and found its force constants by perturbation theory, at 500 eV and Γ. They were interpolated to 4×4×4 wavevectors, with the long-ranged forces of the Born charges. A mode's diffusivity sums its couplings to the others by the heat flux, and we gave that sum's delta function a Gaussian's standard deviation of 1.6 meV, which is four spacings of the lower half of the modes. The modes have Bose–Einstein statistics, and the structure is frozen at every temperature. Anharmonicity, the long free paths of sound waves, any electrons' heat and a film's interfaces are left out.", "known_error": "It usually reads low, and it failed its check on films. For about 55 bulk oxide glasses at room temperature, it gave a median 0.8 of the measured value, and 0.65 to 1.1 for eight in ten. About a quarter of those were measured as diffusivities, which we multiplied by our own heat capacities. For 19 oxide and nitride films the median was 0.8 too, but that range was 0.5 to 1.6, and it predicted the changes between one laboratory's films no better than assuming none. In–Zn and In–Ga–Zn oxides read 0.45 to 0.75, and no oxide of Hf or Zr could be checked. Other temperatures are nearly unchecked, and the cold values can be much lower still, as Si₃N₄'s was at 100 K.", "at_300_k_w_per_m_k": 1.47, "along_x_y_and_z_at_300_k_w_per_m_k": [1.42, 1.51, 1.47], "by_temperature_w_per_m_k": {"100 K": 0.543, "150 K": 0.878, "200 K": 1.14, "250 K": 1.33, "300 K": 1.47, "400 K": 1.65, "500 K": 1.75, "600 K": 1.81}}, "dielectric_response": {"method": "Perturbation theory in r²SCAN+rVV10 by our DFT code, on a shifted 2×2×2 mesh, with the ions' part from the harmonic modes at Γ. One soft mode can dominate that part in a cell.", "known_error": "These weren't themselves checked against measurements. In 356 oxide cells both constants were a median 2% above those of a method in VASP, whose static constant erred by about 25% against measured oxides. That one was 1.6 to 1.8 times too high for five of nine films with much La or Zr, and only 0.4 to 0.6 of the four highest measured constants, those of Nb₂O₅, SrTa₂O₆, LaLuO₃ and a bismuth borate.", "electronic_dielectric_constant": 2.81, "static_dielectric_constant": 9.53, "mean_born_charges_e": {"Al": 2.75, "O": -1.85, "Sr": 2.47}}, "run_times": ["r²SCAN+rVV10 relaxation, perturbation theory with a field and Allen–Feldman sums in our DFT code (99 atoms): 365 s on 16 vCPUs (AMD EPYC)."]}